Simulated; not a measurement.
{"formula": "C6H8N2", "space_group": "P2_1/c", "property": "lattice thermal conductivity", "of": {"temperature_K": 300}, "method": {"name": "the phonons' Boltzmann equation with three-phonon, four-phonon and isotope scattering, and wave-like tunnelling between branches, on forces from r²SCAN+rVV10", "program": "The DFT code, phono3py 4.13 and FourPhonon 1.3, with our own scripts for the force constants", "known_error": "In our tests near 300 K, some in PBEsol, crystals that were too anharmonic for this method or had imaginary modes came out at 0.3 to 4 times the measured value."}, "notes": ["An element's sites are numbered in the order in which the structure lists them.", "Wavevectors q are in the reciprocal axes of the conventional cell.", "The remaining notes are on the crystal's structure and ground state.", "In a crystal of molecules, the gap in r²SCAN+rVV10 was typically 35 to 45% narrower than by G₀W₀ in our tests."], "caution": "Some of these results are doubtful; see the notes after them.", "structure": {"cell": {"a": 5.441, "b": 4.861, "c": 10.626, "beta": 106.1}, "sites": [["C", "4e", 0.0217, 0.0473, 0.125], ["C", "4e", 0.1771, 0.1869, 0.0612], ["C", "4e", 0.3709, 0.1078, 0.631], ["H", "4e", 0.0433, 0.0863, 0.2284], ["H", "4e", 0.333, 0.594, 0.0845], ["H", "4e", 0.3717, 0.0901, 0.7334], ["H", "4e", 0.4383, 0.6678, 0.8735], ["N", "4e", 0.1533, 0.1368, 0.9345]], "relaxed_in": "r²SCAN+rVV10", "starting_structure": "a measured one from the Crystallography Open Database"}, "values": {"conductivity_W_per_m_K": null}, "ground_state": {"method": "r²SCAN+rVV10", "program": "dft", "energy_above_hull_meV_per_atom": 165, "magnetic_order": "none"}, "notes_on_the_results": {"notes": ["The conductivity isn't settled, since the calculation gives its phonons a mean width of 26.7% of their frequencies, counting none as over 100%, which is too wide for the method, whose limit is 8%. That width may be the method's error, since the crystal has stiff bonds, with phonons up to 3125 cm⁻¹, and where such bonds swing, as in a molecular ion, this method can overstate four-phonon scattering. Without four-phonon scattering, whose calculated rates are unsure once they are so high, the mean width would be 3.8%. The fitted force constants give no imaginary phonon.", "Much of the heat would pass by tunnelling between modes, which this method overestimates in a crystal of weakly bound layers, chains or molecules. The solution itself came to 2.07 W/(m K), as a mean over directions. That and the figures below may be far off, and count as no values. In our tests, crystals that were too anharmonic mostly came out at 0.4 to 0.9 times their measured conductivities, but CuI at 4 times. The force constants were fitted to the forces in 70 randomly displaced supercells, with Born charges found by perturbation theory with r²SCAN.", "By direction, the solution came to 1.99 W/(m K) along a, 1.89 along b and 2.46 along c, and its principal values are 1.81, 1.89 and 2.50. The lowest lies 15° from the normal to b and c. The lowest isn't settled, since much of it is tunnelling between modes, which this method overestimates across weakly bound layers or chains. The middle principal value, 1.89, may be too high, since 82% of it is tunnelling between modes, which this method overestimates across weakly bound chains or molecules.", "The heat capacity is 1.69 MJ/(m³ K). In displacements as large as classical thermal motion's, the cubic forces are 12% of the harmonic ones. The strongest bonds set that figure, which says little of a loosely held atom. Over all the modes, most of which carry little heat, the phonons' widths are on average 26.7% of their frequencies, and would be 3.8% without four-phonon scattering. Four-phonon collisions make 44% of the scattering of those that carry the heat.", "Half of the heat is carried by phonons below 49 cm⁻¹, and nine tenths below 98, in a spectrum that reaches 3125 and whose widest gap runs from 1605 to 3030. Half is carried by free paths of over 3.2 nm, in modes that hold 1.1% of the heat capacity. Half is carried by phonons that are faster than 2.2 km/s, and half by those that live longer than 1.7 ps. These medians follow whichever modes still carry the heat, so more scattering can raise them.", "By frequency, in steps of 20 cm⁻¹ from zero, the shares of the heat are 3, 41, 21, 19, 7, 4 and 1%, with 5% above 140. By branch, counted from the lowest at each wavevector, the first 6 carry 30, 23, 21, 9, 3 and 2%, and the other 90 together 12%.", "These are the 8 modes with the largest shares of the heat on this mesh of 147 wavevectors, each with its number of equivalent wavevectors, its frequency, speed and lifetime, and their joint share: branch 4 at q = (1/7, 1/7, −1/3), ×4, 63 cm⁻¹, 3.2 km/s, 2.1 ps, 4.5%; branch 1 at q = (0, 1/7, 0), ×2, 26 cm⁻¹, 2.6 km/s, 5.3 ps, 4.5%; branch 3 at q = (0, 1/7, 0), ×2, 34 cm⁻¹, 3.3 km/s, 3.3 ps, 4.3%; branch 3 at q = (1/7, 0, 0), ×2, 30 cm⁻¹, 3.3 km/s, 3.7 ps, 4.2%; branch 2 at q = (1/7, 1/7, 0), ×4, 33 cm⁻¹, 2.6 km/s, 3.0 ps, 4.1%; branch 3 at q = (1/7, 0, −1/3), ×2, 51 cm⁻¹, 3.9 km/s, 1.8 ps, 3.5%; branch 1 at q = (1/7, 0, 0), ×2, 19 cm⁻¹, 2.2 km/s, 6.4 ps, 3.2%; branch 2 at q = (0, 1/7, 1/3), ×4, 38 cm⁻¹, 2.6 km/s, 2.0 ps, 3.0%. The modes nearest Γ also stand for the longer waves that the mesh misses, so their shares, and those of the lowest frequencies, depend on the mesh. The four-phonon rates are sampled at random, so the lifetime and share of a mode that is scattered mostly that way can be far off.", "It would be 24% higher without four-phonon scattering, the same with one isotope of each element, and the same by relaxation times. Tunnelling between modes gives 85% of it, or 1.8 W/(m K), which is left out of the shares of the heat above. Our own correction for the longest sound waves, which phono3py's mesh samples poorly, gives 3% of the conductivity. In grains of 100 nm, whose walls scatter every phonon, it is 2.05 W/(m K), or 99% as much. That includes 1.8 W/(m K) of tunnelling, which was calculated again with the walls' scattering added to the modes' widths. Of the heat in those grains, tunnelling aside, half is carried below 51 cm⁻¹ and nine tenths below 100, and the lowest three branches carry 73%. Tunnelling isn't calculated again for the mean values without four-phonon scattering and with one isotope of each element, but is held at 1.8 W/(m K).", "By the fitted force constants, the lowest optical mode at Γ is 64 cm⁻¹, moving the atoms mostly along a, with 66% of its kinetic energy on C (22% on C2 and 22% on C1) and 27% on N; and the lowest mode of the waves that double the cell, at q = (0, 0, 1/2), is 33 cm⁻¹, with 66% of its kinetic energy on C (24% on C1 and 23% on C3) and 24% on N. Under 40 cm⁻¹ the fit can be off by tens of cm⁻¹, and can hide a weak instability. A mode can be low because its atoms are heavy, so these shares needn't show which atom is held most loosely.", "At 300 K its phonons are strongly damped. Heat then also shifts their frequencies, which is left out, and can change the value by a third or more. The widths and the four-phonon share may be too high, and the conductivity too low, since the crystal has stiff bonds, with phonons up to 3125 cm⁻¹, and where such bonds swing, as in a molecular ion, this method can overstate four-phonon scattering. Hydrogen's zero-point motion is large, and its effect on the force constants is left out. In our test, r²SCAN gave LiH 1.5 times its measured conductivity, and NaH 3 times a pressed pellet's.", "In its harmonic spectrum, by frozen waves, a mode at Γ or on the zone's boundary is too soft, beside the calculation's noise, to be sure of its frequency or that it's real.", "The remaining notes are on the crystal's structure and ground state.", "Its volume ends 9% smaller than in the measured structure from which it began. The calculation leaves out thermal and zero-point expansion.", "Another structure of this formula, a measured one (COD 2236849) in space group P2_1/c too, made of separate C₆H₈N₂ molecules whose atoms are bonded differently, lies 43 meV per atom below the crystal."]}, "run_times": {"this_property": ["Drawing of randomly displaced supercells: 3 s on 4 vCPUs (AMD EPYC).", "r²SCAN+rVV10 single point, 74 runs: from 5 s (96 atoms, 2×2×2 k-mesh) to 47 s (160 atoms, 2×2×2 k-mesh) on 16 vCPUs, summing to 15 min.", "r²SCAN DFPT permittivity and Born charges with their ground state (32 atoms, 60 k-points, further k-points of its own for the field's response): 8 s on 16 vCPUs (AMD EPYC).", "phono3py and FourPhonon, phonon Boltzmann transport with three-phonon scattering and randomly sampled four-phonon processes, after a fit of force constants to given forces (32 atoms, 147 three-phonon q-points): 12 min on 16 vCPUs (AMD EPYC).", "Together these used 7.4 vCPU-hours."]}}